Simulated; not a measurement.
{"formula": "ZrPd3", "space_group": "P6_3/mmc", "property": "a structure, formation energy and energy above competing phases from up to four learned potentials", "method": {"name": "a look by learned potentials, starting from the crystal as relaxed in r²SCAN", "program": "UPET 0.3.1; MACE 0.3.16; ASE 3.30", "run_in": "the learned potential PET-MAD", "as_run": ["Learned potentials relaxed the crystal again, with its symmetry kept, so the structure and all values here come from their relaxations and not from DFT's. They give no moments and no gap. This is PET-MAD's structure."], "in_general": "Up to four learned potentials, and not DFT, relax the crystal, its elements and its likeliest competing phases: PET-MAD 1.6 and PET-OMATPES, which learned r²SCAN, and PET-OMat and MACE-MPA-0, which learned PBE. The first that suits it gives the values. None has dispersion or tells magnetic orders apart. For nine in ten dense, nonmagnetic crystals, volume was within 1% of r²SCAN's, and energy above competing phases within 25 meV per atom. ASE relaxes each structure, and our own scripts compare their energies. A gas is taken as a solid, with a fixed correction to r²SCAN's gas in the potentials that learned that functional."}, "notes": ["potential | learned from | space group | volume (Å³ per atom) | formation energy (eV per atom) | height above the lowest mixture (meV per atom) | height above the formula's lowest other listed structure (meV per atom)", "Fixed settings of the potentials' relaxations of a crystal and its competing phases, unless a run says otherwise: BFGS moves the atoms and the cell together, in steps of up to 0.15 Å, until the forces are under 0.003 eV/Å or ten energies in a row lie within 0.04 meV per atom. It stops after 300 steps, or fewer in a cell of over 20 atoms, and has then settled only if its energy moved by under 2 meV per atom in the last fifth of those steps."], "structure": {"cell": {"a": 5.643, "c": 9.282}, "sites": [["Zr", "2a", 0, 0, 0], ["Zr", "2c", "1/3", "2/3", 0.25], ["Pd", "6g", 0.5, 0, 0], ["Pd", "6h", 0.8304, 0.6608, 0.25]], "relaxed_in": "r²SCAN", "starting_structure": "a measured one from the Crystallography Open Database"}, "values": {"volume_in_a_learned_potential_at_its_own_relaxed_structure_in_Å³_per_atom": 16.04, "formation_energy_in_a_learned_potential_at_its_own_relaxed_structures_in_eV_per_atom": -0.843, "energy_above_competing_phases_in_a_learned_potential_at_its_own_relaxed_structures_in_meV_per_atom": -103}, "notes_on_the_results": {"notes": ["Learned potentials relaxed the crystal again, with its symmetry kept, so the structure and all values here come from their relaxations and not from DFT's. They give no moments and no gap. This is PET-MAD's structure.", "Relaxed ZrPd₃: space group P6_3/mmc, 16 atoms in the primitive cell, 16.04 Å³ per atom, 10.62 g/cm³", "{\"group\": \"P6_3/mmc\", \"cell\": {\"a\": 5.649, \"c\": 9.285}, \"sites\": [[\"Zr\", \"2a\", 0, 0, 0], [\"Zr\", \"2c\", \"1/3\", \"2/3\", 0.25], [\"Pd\", \"6g\", 0.5, 0, 0], [\"Pd\", \"6h\", 0.8304, 0.6608, 0.25]]}", "Neighbours: Zr1 has 12 Pd (6 at 2.82 and 6 at 2.85 Å) [cuboctahedron]. Zr2 has 12 Pd (6 at 2.82 and 6 at 2.84 Å) [anticuboctahedron]. Pd1 has 4 Zr (2 at 2.82 and 2 at 2.84 Å) and 8 Pd (4 at 2.82 and 4 at 2.83 Å) [cuboctahedron]. Pd2 has 8 Pd (2 at 2.77, 4 at 2.83 and 2 at 2.87 Å) and 4 Zr (2 at 2.82 and 2 at 2.85 Å) [anticuboctahedron].", "PET-MAD | r²SCAN | P6_3/mmc | 16.04 | −0.843 | −103 | 5", "PET-OMATPES | r²SCAN | P6_3/mmc | 16.04 | −0.848 | −116 | −5", "PET-OMat | PBE | P6_3/mmc | 16.33 | −0.824 | −110 | −2", "MACE-MPA-0 | PBE | P6_3/mmc | 16.43 | −0.820 | −128 | −9", "Each potential's energies are on its own scale. It relaxed the elements too, and the listed phases that were likeliest to compete: 3 compounds of other formulas and 2 other structures of this formula. In PET-MAD the energy above these competing phases is −103 meV per atom, which is the height above the mixture. The crystal lies within 5 meV per atom of the lowest other listed structure in that potential, which counts as a tie.", "In each potential, the lowest mixture is 76% Zr₈Pd₂₁ (structure by analogy, space group P-1) and 24% ZrPd₅ (structure by analogy, space group Cmmm), by atoms. In each potential, the formula's lowest other listed structure is ZrPd₃ (space group P6_3/mmc).", "Relaxing the crystal took 6 steps in PET-MAD, 5 steps in PET-OMATPES (from PET-MAD's result), 7 steps in PET-OMat and 7 steps in MACE-MPA-0."]}, "run_times": {"this_calculation": ["The learned potentials MACE-MPA-0, PET-MAD, PET-OMat and PET-OMATPES, relaxation in each, 10 runs: from 18 s (16 atoms) to 47 s (29 atoms) on 4 vCPUs, summing to 4.7 min."]}}